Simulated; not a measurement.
{"formula": "CaMoO4", "space_group": "I4_1/amd", "property": "lattice thermal conductivity", "of": {"temperature_K": 600}, "method": {"name": "the phonons' Boltzmann equation with three-phonon, four-phonon and isotope scattering, and wave-like tunnelling between branches, on forces from r²SCAN", "program": "The DFT code, phono3py 4.13 and FourPhonon 1.3, with our own scripts for the force constants", "known_error": "In our tests near 300 K, some in PBEsol, crystals that were too anharmonic for this method or had imaginary modes came out at 0.3 to 4 times the measured value."}, "notes": ["The crystal is taken as perfectly ordered, and any mixing of its elements on one kind of site, as in a solid solution, would usually lower the conductivity, and greatly if their masses differ widely.", "Wavevectors q are in the reciprocal axes of the conventional cell.", "The remaining notes are on the crystal's structure and ground state.", "In a wide-gap oxide of Ti, V, Nb, Ta, Mo or W, the gap in r²SCAN is typically 0 to 15% below the measured edge of absorption, by our tests."], "caution": "Some of these results are doubtful; see the notes after them.", "structure": {"origin_choice": 2, "cell": {"a": 7.358, "c": 6.599}, "sites": [["Ca", "4a", 0, 0.75, 0.125], ["Mo", "4b", 0, 0.25, 0.375], ["O", "16h", 0, 0.0615, 0.2095]], "relaxed_in": "r²SCAN", "starting_structure": "a guess, made by putting other elements into another crystal's structure, and relaxing or resizing it with learned potentials"}, "values": {"conductivity_W_per_m_K": null}, "ground_state": {"method": "r²SCAN", "program": "dft", "energy_above_hull_meV_per_atom": 43, "magnetic_order": "none"}, "notes_on_the_results": {"notes": ["The conductivity isn't settled, since at 600 K the calculated widths of its phonons are on average 11.9% of their frequencies, and we trust this perturbation theory only up to 8%. Without four-phonon scattering, whose calculated rates are unsure once they are so high, the mean width would be 6.4%. The fitted force constants give no imaginary phonon.", "The solution itself came to 1.53 W/(m K), as a mean over directions. That and the figures below may be far off, and count as no values. In our tests, crystals that were too anharmonic mostly came out at 0.4 to 0.9 times their measured conductivities, but CuI at 4 times. The force constants were fitted to the forces in 76 randomly displaced supercells, with Born charges found by perturbation theory with r²SCAN.", "By direction, the solution came to 1.61 W/(m K) in the plane of a and b, and 1.37 along c.", "The heat capacity is 2.54 MJ/(m³ K). In displacements as large as classical thermal motion's, the cubic forces are 20% of the harmonic ones. The strongest bonds set that figure, which says little of a loosely held atom. Over all the modes, most of which carry little heat, the phonons' widths are on average 11.9% of their frequencies, and would be 6.4% without four-phonon scattering. Four-phonon collisions make 29% of the scattering of those that carry the heat.", "Half of the heat is carried by phonons below 60 cm⁻¹, and nine tenths below 239, in a spectrum that reaches 951 and whose widest gap runs from 421 to 830. Half is carried by free paths of over 4.5 nm, in modes that hold 1.3% of the heat capacity. Half is carried by phonons that are faster than 2.7 km/s, and half by those that live longer than 1.6 ps. These medians follow whichever modes still carry the heat, so more scattering can raise them.", "By frequency, in steps of 50 cm⁻¹ from zero, the shares of the heat are 36, 33, 14, 3, 6, 2 and 3%, with 5% above 350. By branch, counted from the lowest at each wavevector, the first 6 carry 27, 22, 17, 3, 2 and 3%, and the other 30 together 28%.", "These are the 8 modes with the largest shares of the heat on this mesh of 686 wavevectors, each with its number of equivalent wavevectors, its frequency, speed and lifetime, and their joint share: branch 3 at q = (1/7, 0, 0), ×4, 40 cm⁻¹, 6.0 km/s, 4.9 ps, 4.2%; branch 3 at q = (1/7, 0, 1/7), ×8, 56 cm⁻¹, 5.5 km/s, 2.5 ps, 3.5%; branch 2 at q = (1/7, 0, 0), ×4, 17 cm⁻¹, 2.7 km/s, 16 ps, 2.8%; branch 1 at q = (1/7, 0, 0), ×4, 11 cm⁻¹, 1.7 km/s, 36 ps, 2.5%; branch 3 at q = (1/7, 1/7, 0), ×4, 47 cm⁻¹, 4.9 km/s, 4.7 ps, 2.4%; branch 1 at q = (1/7, 0, 1/7), ×8, 23 cm⁻¹, 2.4 km/s, 8.8 ps, 2.4%; branch 2 at q = (2/7, 1/7, 0), ×8, 43 cm⁻¹, 4.5 km/s, 3.3 ps, 2.3%; branch 2 at q = (1/7, 0, 1/7), ×8, 36 cm⁻¹, 3.6 km/s, 3.4 ps, 2.0%. The modes nearest Γ also stand for the longer waves that the mesh misses, so their shares, and those of the lowest frequencies, depend on the mesh. The four-phonon rates are sampled at random, so the lifetime and share of a mode that is scattered mostly that way can be far off.", "It would be 40% higher without four-phonon scattering, the same with one isotope of each element, and the same by relaxation times, which treat every collision as resisting the flow. Tunnelling between modes gives 36% of it, or 0.54 W/(m K), which is left out of the shares of the heat above. Our own correction for the longest sound waves, which phono3py's mesh samples poorly, gives 7% of the conductivity. In grains of 100 nm, whose walls scatter every phonon, it is 1.43 W/(m K), or 93% as much. That includes 0.54 W/(m K) of tunnelling, which was calculated again with the walls' scattering added to the modes' widths. Of the heat in those grains, tunnelling aside, half is carried below 63 cm⁻¹ and nine tenths below 256, and the lowest three branches carry 62%. With tunnelling, the conductivity within such a grain is 1.51 W/(m K) along a, 1.51 along b and 1.29 along c. Tunnelling isn't calculated again for the mean values without four-phonon scattering and with one isotope of each element, but is held at 0.54 W/(m K).", "By the fitted force constants, the lowest optical mode at Γ is 67 cm⁻¹, moving the atoms mostly perpendicular to c, with 100% of its kinetic energy on O; and the lowest mode of the waves that double the cell, at the zone-boundary point q = (0, 0, 1), is 53 cm⁻¹, moving the atoms mostly perpendicular to c, with 52% of its kinetic energy on Mo, 29% on O and 19% on Ca. A mode can be low because its atoms are heavy, so these shares needn't show which atom is held most loosely.", "At 600 K its phonons are strongly damped. Heat then also shifts their frequencies, which is left out, and can change the value by a third or more.", "A separate calculation of its harmonic spectrum, by frozen waves, found no imaginary mode at its own wavevectors.", "The remaining notes are on the crystal's structure and ground state.", "The crystal lies 43 meV per atom above another structure of this formula, a measured one (COD 1570754) in space group I4_1/a."]}, "run_times": {"this_property": ["Drawing of randomly displaced supercells: 2 s on 4 vCPUs (AMD EPYC).", "r²SCAN single point, 58 runs: from 8 s (36 atoms, 4 k-points) to 19 s (60 atoms, 4 k-points) on 4 vCPUs (AMD EPYC), summing to 14 min.", "r²SCAN single point, 22 runs: from 7 s (48 atoms, 2×2×2 k-mesh) to 36 s (60 atoms, 9 k-points) on 16 vCPUs (AMD EPYC), summing to 4.0 min.", "r²SCAN DFPT permittivity and Born charges with their ground state (12 atoms, 45 k-points, further k-points of its own for the field's response): 15 s on 4 vCPUs (AMD EPYC).", "phono3py and FourPhonon, phonon Boltzmann transport with three-phonon scattering and randomly sampled four-phonon processes, after a fit of force constants to given forces (12 atoms, 686 three-phonon q-points): 5.7 min on 16 vCPUs (AMD EPYC).", "Together these used 3.5 vCPU-hours."]}}